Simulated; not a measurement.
{"formula": "CaPu2Te4", "space_group": "I-42d", "property": "electric field gradients and quadrupole couplings", "method": {"name": "r²SCAN+rVV10", "program": "dft", "known_error": "In our tests on 74 crystals, none a known magnet or with a U, 83 quadrupole couplings lay typically 10% from the measured ones, but small ones can be far off, and in four salts with nearly degenerate d orbitals Fe's Mössbauer splittings were mostly 1.6 to 3 times too large."}, "notes": ["The gradients are for atoms at rest. Vzz is the tensor's principal value of largest size. A coupling is the size of eQVzz/h, for the isotope's tabulated quadrupole moment Q (Stone, IAEA, INDC(NDS)-0833, 2021).", "Spin–orbit coupling is left out, which can move the gradients at and beside Pu and Te. In our tests it moved some heavy elements' by next to nothing, and Bi's in Bi₂Se₃ by over half.", "The gradients are those of the magnetic state, whose order, uneven filling of the orbitals or slight distortion can give a site a gradient or an asymmetry that the structure's symmetry forbids. Where it makes a site's atoms differ, the largest is given. An NQR line leaves out the hyperfine field of that order, which would split it.", "The remaining notes are on the crystal's structure and ground state.", "A partly filled 5f shell has several states in r²SCAN, and a calculation can end in one that is up to 0.1 eV per atom above the lowest, with another gap and another ranking of the magnetic orders.", "The ground state's two gaps alone don't show whether spin–orbit coupling has inverted the bands.", "With spin–orbit coupling a gap in r²SCAN+rVV10 is usually too narrow, unless the bands are inverted, so it needn't be nearer the real one than the gap without.", "r²SCAN+rVV10 can choose the wrong magnetic order, or give one to a crystal that really has none."], "caution": "The crystal's structure or ground state is in some doubt; see the notes after the results.", "structure": {"cell": {"a": 9.407, "c": 9.536}, "sites": [["Ca", "4a", 0, 0, 0], ["Pu", "8d", 0.3759, 0.25, 0.125], ["Te", "16e", 0.0754, 0.1769, 0.3048]], "relaxed_in": "r²SCAN+rVV10", "starting_structure": "a calculated one from the Alexandria database"}, "values": {"sites": {"Ca": {"Vzz_1e21_V_per_m2": 1.58, "asymmetry": 0.0, "Vzz_axis": "along c", "isotope": "43Ca", "quadrupole_coupling_size_MHz": 1.56, "highest_NQR_line_MHz": 0.333}, "Pu": {"Vzz_1e21_V_per_m2": null}, "Te": {"Vzz_1e21_V_per_m2": -2.92, "asymmetry": 0.67}}}, "ground_state": {"method": "r²SCAN+rVV10", "program": "dft", "energy_above_hull_meV_per_atom": 15, "magnetic_order": "ferromagnetic"}, "notes_on_the_results": {"notes": ["In 10²¹ V/m², Vzz comes out as +20.7 (asymmetry 0.41) at Pu. That isn't given as a value, since the f shell may be partly filled, and this calculation can't be relied on for which of its orbitals are filled.", "The remaining notes are on the crystal's structure and ground state.", "The ground state's moments on plutonium are the spins alone, without the orbital moments that spin–orbit coupling brings. The real moments on plutonium, and their order, may be quite different, or they may vanish.", "In r²SCAN+rVV10, a gap as narrow as this crystal's is often half the real one, or less."]}, "run_times": {"this_property": ["r²SCAN+rVV10 single point with electric field gradients (14 atoms, 96 k-points, spin-polarised): 1.9 min on 16 vCPUs (Intel Xeon)."]}}